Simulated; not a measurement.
{"formula": "Zr5Mo", "space_group": "C2/m", "property": "surface energy and work function", "of": {"face": "(1 0 0)", "termination": "Zr, with Zr at 0.21 Å and ZrMo at 1.72 Å beneath it as cut"}, "method": {"name": "r²SCAN on a slab", "program": "dft", "known_error": "In our r²SCAN tests, work functions were 0.2 eV too low on average and up to 0.7 (37 faces of 16 crystals), and five elements' mean surface energies within 21% of measurement; compounds' are untested."}, "notes": ["The surface stress is rough: in our test on one face of a metal, it went from 0.8 to 1.9 N/m with the mesh and the thickness.", "The cut breaks 39.8 Zr–Zr (3.06 to 3.49 Å) bonds per nm², for the two new faces together.", "The slab is bare and stoichiometric. A learned potential (PET-OMat) chose its cut and starting positions, from which r²SCAN relaxed it. A reconstruction may have been missed, and no other thickness was tried."], "values": {"surface_energy_J_per_m2": 1.37, "work_function_eV": 3.17, "tensile_surface_stress_averaged_over_directions_N_per_m": 2.0, "outer_atoms_move_out_from_slab_middle_A": {"Zr": -0.14}}, "structure": {"cell": {"a": 11.1, "b": 3.413, "c": 7.367, "beta": 110.17}, "sites": [["Zr", "2a", 0, 0, 0], ["Zr", "4i", 0.3347, 0, 0.1917], ["Zr", "4i", 0.3548, 0, 0.6424], ["Mo", "2c", 0, 0, 0.5]], "relaxed_in": "r²SCAN", "starting_structure": "a calculated one from the Alexandria database", "slab": {"atoms": 18, "thickness_A": 15.6, "surface_cell": {"a": 3.41, "b": 7.37, "gamma": 90.0}}}, "ground_state": {"method": "r²SCAN", "program": "dft", "energy_above_hull_meV_per_atom": 59, "magnetic_order": "none"}, "run_times": {"this_property": ["The learned potential PET-OMat, first guess at the structure, which DFT may not use (6 atoms): 10 s on 4 vCPUs (AMD EPYC).", "The learned potential PET-OMat, screening and relaxations of candidate slabs, 3 runs (at most 112 atoms): from 31 s (1 face) to 3.3 min (14 faces) on 16 vCPUs (AMD EPYC), summing to 4.6 min.", "r²SCAN relaxation in a fixed cell, 2 runs (cell with vacuum): 28 s (18 atoms, 55 k-points, 5 steps) and 42 s (24 atoms, 44 k-points, 6 steps) on 16 vCPUs.", "r²SCAN single point, 2 runs (cell with vacuum): 47 s (18 atoms, 128 k-points) and 59 s (24 atoms, 80 k-points) on 16 vCPUs (Intel Xeon).", "r²SCAN single point (6 atoms, 1,664 k-points): 1.9 min on 4 vCPUs (AMD EPYC 7R13).", "r²SCAN single point (12 atoms, 800 k-points): 3 s on one H100 GPU.", "r²SCAN relaxation in a fixed cell, 3 runs (cell with vacuum): from 33 s (12 atoms, 121 k-points, 6 steps) to 72 s (18 atoms, 55 k-points, 6 steps) on 16 vCPUs, summing to 2.8 min.", "r²SCAN single point, 6 runs: from 16 s (6 atoms, 1,456 k-points) to 63 s (12 atoms, 832 k-points) on 16 vCPUs, summing to 3.6 min.", "Together these used 3.8 vCPU-hours and 3 s of an H100.", "These runs were for 5 cuts of its faces together."]}}